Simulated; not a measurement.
{"formula": "BaMgAsF", "space_group": "P4/nmm", "property": "electronic permittivity and Born charges", "method": {"name": "HSE06 perturbation theory, with the ions held, on the structure from r²SCAN", "program": "dft", "known_error": "In our tests of HSE06 on 19 crystals without moments, the electronic permittivity was typically 2% from the measured one, and at worst 35% too low."}, "notes": ["The indices and the reflectance, at normal incidence, hold well below the gap and above the vibrations, and the polarisability is by Clausius and Mossotti's relation. A single permittivity is a mean over directions, and the single index and the reflectance follow from the mean electronic permittivity. The principal indices are listed lowest first, and the birefringence is their spread.", "Tensors have x along a and y in the plane of a and b, and a Born tensor is that of the atom at its site's listed position, with a row for each direction of the field.", "The structure's stability wasn't tested in HSE06.", "The remaining notes are on the crystal's structure and ground state.", "The gap in r²SCAN is typically 20 to 30% too narrow, by our tests."], "structure": {"origin_choice": 2, "cell": {"a": 4.397, "c": 9.608}, "sites": [["Ba", "2c", 0.25, 0.25, 0.346], ["Mg", "2a", 0.75, 0.25, 0], ["As", "2c", 0.25, 0.25, 0.8401], ["F", "2b", 0.75, 0.25, 0.5]], "relaxed_in": "r²SCAN", "starting_structure": "a calculated one, made by putting other elements into a structure from the Materials Project or the Crystallography Open Database and relaxing it with the learned potential PET-OMat"}, "values": {"electronic_permittivity": 5.48, "refractive_index": 2.34, "principal_refractive_indices": [2.093, 2.456, 2.456], "birefringence": 0.363, "reflectance_below_the_gap": 0.161, "electronic_polarisability_Å3_per_formula_unit": 13.3, "electronic_permittivity_tensor": [[6.03, 0, 0], [0, 6.03, 0], [0, 0, 4.38]], "born_charges_e": [{"site": "Ba", "mean": 2.99, "tensor": [[2.74, 0, 0], [0, 2.74, 0], [0, 0, 3.5]]}, {"site": "Mg", "mean": 1.34, "tensor": [[1.75, 0, 0], [0, 1.75, 0], [0, 0, 0.53]]}, {"site": "As", "mean": -2.55, "tensor": [[-3.03, 0, 0], [0, -3.03, 0], [0, 0, -1.6]]}, {"site": "F", "mean": -1.78, "tensor": [[-1.45, 0, 0], [0, -1.45, 0], [0, 0, -2.43]]}]}, "ground_state": {"method": "r²SCAN", "program": "dft", "energy_above_hull_meV_per_atom": 0, "magnetic_order": "none"}, "run_times": {"this_property": ["HSE06 single point (8 atoms, 32 k-points): 12 s on 16 vCPUs (Intel Xeon).", "HSE06 DFPT permittivity and Born charges with their ground state (8 atoms, 32 k-points, 128-point k-mesh for the field's response in a reduced basis, 600-point k-mesh for the sum of the electric susceptibility, 18-point k-mesh for the exact exchange in that response): 16 min on 16 vCPUs (Intel Xeon).", "Together these used 4.3 vCPU-hours."]}}